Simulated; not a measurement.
{"material": "amorphous Si₆₄Ca₂₃Zr₁₃ oxynitride with 44% N", "family": "silicate glasses and oxynitrides", "design": {"base": "Si", "second": "Ca", "second_percent": 23, "third": "Zr", "third_percent": 13, "fourth": null, "fourth_percent": 0, "nitrogen": 44}, "nominal_atomic_percent": {"Ca": 9.38, "N": 26.05, "O": 33.15, "Si": 26.11, "Zr": 5.3}, "method": "One cell of this glass, which learned potentials quenched from the melt and DFT then relaxed. One cell's values scatter about the glass's. Springs kept the hot anions from pairing. So fast a quench leaves more disorder than a real glass has, and the composition may really crystallise or unmix. VASP then calculated the cells in r²SCAN+rVV10 at one k-point, without spin. A cell counts as relaxed if no force is over 0.15 eV/Å. A learned potential proposes how the ions follow a strain or a field, and directions in which it slides are pinned. That can leave one cell's modulus a fifth too high. The moduli are Voigt's averages, an upper bound. Neighbours are counted within 1.32 times the cation's usual distance to its three nearest anions, and their means are over the cations. The mean bond length averages each kind of bond's median. The formation energy is from the elements' crystals and molecules, whose runs had their own cutoff and k-meshes, with no correction. The electrons' responses are plain r²SCAN's. The spectrum is of independent electrons on a finer mesh, with the empty bands raised by HSE06's shift. Tauc's line is fitted where α is 30,000 to 200,000 per cm, and no gap is given where it ends well below the cells' lowest transitions. The index is at 633 nm, from ε∞ in a finite field, with that spectrum's dispersion.", "check_against_measurements": {"summary": "Against measurements on dense films and bulk glasses of oxides and oxynitrides, this method's mean error, and its root-mean-square error in a change, were: density 1% low and 5% (45 cases); Young's modulus 18% low and 21% (29 cases); index 1% high and 3% (34 cases); dielectric constant κ 3% low and 37% (76 cases); Tauc gap 13% low and 23% (31 cases, and 1 with no value). Over amorphous materials of all sorts, they were 1% high and 2% for 50 bond lengths, and 1% high and 13% for 53 coordination numbers. No formation energy or thermal conductivity was compared.", "properties": {"density": {"bar": "met", "least_change_taken_as_resolved": "12%"}, "Young's modulus": {"bar": "missed, with an error in a change of 21% (23% among films), against a bar of 11% and 64% for predicting no change", "least_change_taken_as_resolved": "26%"}, "refractive index": {"bar": "missed, with an error in a change of 4.1% among films, against a bar of 3.5% and 19% for predicting no change", "least_change_taken_as_resolved": "7%"}, "dielectric constant κ": {"bar": "missed, with an error in a change of 37% (45% among films), against a bar of 15% and 90% for predicting no change", "least_change_taken_as_resolved": "45%"}, "Tauc gap": {"bar": "missed, with an error in a change of 23%, against a bar of 9% and 39% for predicting no change", "least_change_taken_as_resolved": "26%"}, "mean bond length": {"bar": "missed, with an error in a change of 2.7% among films, against a bar of 2% and 22% for predicting no change", "least_change_taken_as_resolved": "4%"}, "mean coordination number": {"bar": "missed, with an error in a change of 13% (15% among films), against a bar of 10% and 69% for predicting no change", "least_change_taken_as_resolved": "17%"}}}, "atoms_in_the_cell": {"Ca": 9, "N": 26, "O": 32, "Si": 26, "Zr": 5}, "density_g_per_cm3": 3.249, "youngs_modulus_gpa": 113.248, "mean_coordination": 4.625, "mean_bond_length_angstrom": 1.966, "formation_energy_ev_per_atom": -2.267, "static_dielectric_constant": 10.071, "refractive_index": 1.908, "tauc_gap_ev": 3.734, "bulk_modulus_gpa": 88.171, "shear_modulus_gpa": 44.034, "electronic_dielectric_constant": 3.527, "hse06_gap_between_levels_at_gamma_ev": 4.032, "failures": [], "structure_from_the_learned_potential": {"cubic_cell_side_angstrom": 10.752, "positions_angstrom": {"Ca": [[0.499, 8.565, 7.402], [9.492, 7.149, 1.819], [6.119, 1.566, 6.811], [6.621, 8.899, 5.666], [3.041, 1.222, 1.573], [6.436, 2.089, 2.37], [9.255, 1.543, 7.893], [5.763, 7.848, 2.111], [9.119, 10.225, 0.18]], "N": [[5.851, 4.747, 7.759], [5.375, 8.172, 10.673], [4.474, 1.362, 3.535], [3.78, 6.484, 8.921], [8.951, 9.958, 4.161], [8.835, 8.285, 6.588], [10.272, 5.996, 6.246], [3.287, 0.717, 9.864], [2.022, 2.359, 4.534], [0.868, 3.749, 6.704], [8.651, 7.23, 4.022], [7.248, 6.124, 5.835], [7.451, 5.955, 2.034], [10.593, 1.061, 5.894], [7.613, 3.666, 0.966], [6.605, 5.781, 10.001], [8.638, 5.754, 8.2], [4.218, 5.414, 5.933], [2.016, 6.561, 0.49], [10.192, 3.971, 10.102], [7.605, 4.247, 3.873], [2.094, 4.351, 9.374], [4.814, 5.527, 0.9], [4.163, 9.19, 8.557], [3.236, 6.531, 3.379], [1.728, 3.327, 1.284]], "O": [[7.933, 3.043, 6.526], [4.094, 4.033, 3.576], [7.929, 8.793, 1.762], [5.147, 10.548, 5.728], [10.678, 8.467, 0.35], [7.094, 8.843, 8.664], [8.269, 1.703, 4.368], [1.13, 4.976, 4.082], [9.929, 3.644, 4.755], [7.882, 0.551, 1.943], [6.186, 9.829, 3.462], [3.607, 9.502, 3.807], [10.511, 1.35, 3.13], [4.894, 2.401, 8.65], [1.31, 8.286, 2.489], [0.333, 8.481, 5.038], [5.354, 7.488, 6.994], [9.593, 9.913, 8.662], [7.723, 3.404, 9.131], [2.202, 1.606, 7.309], [0.933, 1.887, 9.677], [2.705, 7.96, 6.525], [4.335, 2.742, 5.961], [1.046, 6.711, 8.693], [2.525, 9.209, 0.284], [8.971, 1.547, 10.268], [9.907, 4.533, 2.208], [5.903, 0.12, 9.737], [1.612, 10.163, 8.705], [7.712, 10.732, 7.01], [5.723, 6.352, 3.902], [4.967, 1.998, 0.649]], "Si": [[9.45, 8.443, 4.868], [3.703, 2.578, 4.459], [6.556, 5.134, 0.803], [8.361, 3.202, 5.018], [8.704, 3.104, 10.416], [8.345, 9.472, 7.787], [0.253, 4.748, 5.427], [4.866, 1.403, 9.927], [1.176, 2.125, 6.037], [1.97, 1.045, 8.793], [5.732, 5.904, 6.557], [4.772, 10.594, 4.184], [5.072, 6.579, 10.204], [7.261, 4.91, 8.704], [9.698, 0.785, 4.464], [1.049, 3.41, 10.413], [2.235, 6.042, 9.609], [7.399, 6.041, 4.08], [2.98, 9.804, 9.598], [8.322, 4.486, 2.315], [4.289, 5.563, 4.278], [8.708, 6.495, 6.686], [1.396, 8.141, 0.874], [3.864, 7.764, 7.642], [5.709, 9.249, 9.446], [7.795, 9.996, 2.825]], "Zr": [[3.939, 3.977, 7.589], [2.238, 8.099, 4.262], [2.95, 5.23, 1.771], [10.694, 5.02, 8.226], [0.564, 3.19, 3.038]]}}, "structure_relaxed_by_dft": {"cubic_cell_side_angstrom": 10.739, "positions_angstrom": {"Ca": [[0.5, 8.56, 7.397], [9.471, 7.147, 1.801], [6.097, 1.566, 6.824], [6.619, 8.893, 5.65], [3.042, 1.196, 1.596], [6.441, 2.093, 2.376], [9.246, 1.521, 7.886], [5.732, 7.852, 2.124], [9.085, 10.198, 0.156]], "N": [[5.842, 4.738, 7.745], [5.369, 8.167, 10.667], [4.498, 1.386, 3.543], [3.778, 6.482, 8.906], [8.93, 9.943, 4.152], [8.828, 8.271, 6.577], [10.281, 5.983, 6.241], [3.285, 0.717, 9.859], [2.024, 2.332, 4.512], [0.91, 3.739, 6.682], [8.655, 7.216, 4.006], [7.247, 6.117, 5.817], [7.432, 5.939, 2.055], [10.58, 1.056, 5.884], [7.608, 3.663, 0.961], [6.598, 5.766, 9.994], [8.634, 5.727, 8.181], [4.207, 5.421, 5.936], [2.004, 6.548, 0.489], [10.181, 3.969, 10.081], [7.586, 4.232, 3.876], [2.095, 4.347, 9.351], [4.804, 5.53, 0.911], [4.176, 9.192, 8.544], [3.223, 6.545, 3.379], [1.73, 3.311, 1.27]], "O": [[7.929, 3.027, 6.533], [4.075, 4.044, 3.581], [7.91, 8.779, 1.756], [5.14, 10.528, 5.728], [10.656, 8.448, 0.328], [7.107, 8.83, 8.679], [8.248, 1.695, 4.37], [1.139, 4.948, 4.058], [9.918, 3.636, 4.762], [7.871, 0.555, 1.929], [6.174, 9.824, 3.455], [3.594, 9.521, 3.769], [10.481, 1.341, 3.119], [4.866, 2.426, 8.66], [1.279, 8.274, 2.488], [0.331, 8.491, 5.04], [5.36, 7.49, 6.978], [9.593, 9.919, 8.632], [7.713, 3.384, 9.122], [2.206, 1.574, 7.285], [0.932, 1.886, 9.641], [2.706, 7.965, 6.514], [4.316, 2.75, 5.97], [1.05, 6.712, 8.678], [2.519, 9.199, 0.296], [8.984, 1.54, 10.263], [9.896, 4.523, 2.208], [5.899, 0.132, 9.728], [1.617, 10.133, 8.696], [7.694, 10.712, 6.992], [5.709, 6.359, 3.904], [4.961, 1.994, 0.673]], "Si": [[9.439, 8.431, 4.856], [3.7, 2.585, 4.462], [6.541, 5.128, 0.81], [8.346, 3.197, 5.019], [8.7, 3.096, 10.405], [8.337, 9.454, 7.771], [0.272, 4.736, 5.418], [4.859, 1.415, 9.927], [1.186, 2.109, 6.02], [1.974, 1.032, 8.776], [5.733, 5.899, 6.55], [4.768, 10.595, 4.179], [5.068, 6.573, 10.196], [7.248, 4.894, 8.69], [9.678, 0.776, 4.46], [1.052, 3.4, 10.394], [2.239, 6.037, 9.596], [7.39, 6.037, 4.061], [2.988, 9.787, 9.595], [8.309, 4.471, 2.317], [4.27, 5.58, 4.285], [8.705, 6.479, 6.671], [1.387, 8.127, 0.871], [3.869, 7.766, 7.631], [5.712, 9.243, 9.442], [7.782, 9.987, 2.818]], "Zr": [[3.91, 3.989, 7.596], [2.226, 8.118, 4.259], [2.933, 5.231, 1.784], [10.69, 5.018, 8.212], [0.565, 3.167, 3.027]]}}, "run_times": ["melt and quench on the learned potential PET-MAD-S 1.6 (with VASP's single points, to correct its pressure), 6 runs (98 to 101 atoms): 5,344 to 6,973 s each on 4 vCPUs (AMD EPYC).", "r²SCAN+rVV10 relaxation in VASP, 6 runs (98 to 101 atoms): 351 to 824 s each on 16 vCPUs (AMD EPYC, Intel Xeon).", "r²SCAN response to a field in VASP, 4 runs (98 to 101 atoms): 1,060 to 2,500 s each on 16 vCPUs (AMD EPYC, Intel Xeon).", "r²SCAN+rVV10 force constants in VASP, 4 runs (98 to 101 atoms): 576 to 639 s each on 16 vCPUs (AMD EPYC, Intel Xeon).", "r²SCAN+rVV10 elastic constants in VASP, 6 runs (98 to 101 atoms): 654 to 1,136 s each on 16 vCPUs (AMD EPYC, Intel Xeon).", "HSE06 levels in VASP, 4 runs (98 to 101 atoms): 172 to 240 s each on 16 vCPUs (AMD EPYC).", "r²SCAN optical spectrum in VASP, 4 runs (98 to 101 atoms): 541 to 774 s each on 16 vCPUs (AMD EPYC, Intel Xeon)."]}